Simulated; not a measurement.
{"what": "The passage of one Sb atom through monolayer 1H-NbS₂ with two S vacancies, one in each face and as close as they can be.", "series": ["Metals through monolayer 1H-NbS₂ with two S vacancies, one in each face and as close as they can be (the metal changes)", "Sb through openings in monolayer 1H-NbS₂ (the opening changes)", "Sb through sheets with two chalcogen vacancies, one in each face and as close as they can be (the sheet changes)"], "method": "Plane-wave PAW DFT in our DFT code, with a smooth cutoff about 330 eV, Gaussian smearing of 0.1 eV, a dipole correction and a search for lower electronic states at each minimum and top. Structures, and every value that names no other method, are from rev-vdW-DF2 on a shifted 2×2 k-mesh, at its own lattice constant. The values of r²SCAN+rVV10, RPBE are single points at those structures, and not their own minima or saddles. RPBE has no dispersion. In our tests r²SCAN+rVV10 made cells of this sheet magnetic with no guest, which is probably false and makes that method's values noisy. Each value under energies includes the change that rev-vdW-DF2 gave on a shifted 4×4 k-mesh. The periodic cell is neutral, with one guest, and the sheet free-standing, with no substrate, metal film or field. Energies are static, with no zero-point or thermal terms, and with collinear spin and no spin–orbit coupling.", "search": "The learned potential PET-MAD-S 1.6 proposed the structures: it dropped the atom on up to ten spots of each face (or of one, where they're alike) and put it at 16 random places in the sheet, all within 2.5 Å of the defect's middle, and relaxed 14 ways through, of which 1 had its minima relaxed in DFT. The minima and tops given here were then relaxed in rev-vdW-DF2, with every atom free and the cell fixed, the tops by a climbing elastic band. The atom was also dropped into the widest channel in rev-vdW-DF2 itself. The path is the lowest over all those hops, which may be joined through copies by symmetry. Hops that looked far lower than the highest weren't climbed. No path was tried on which the atom stays behind in place of one of the sheet's, so a lower route may exist.", "lab_check": "The barriers are unchecked, as we found no measured one for a metal's passage through a known opening. Against related measurements, mostly on supported sheets or bulk crystals, r²SCAN+rVV10 missed two of our marks. Taking a top under the free atom's energy plus 0.3 eV as passable, it gave 4 of 5 reported outcomes (3 of them inferred with DFT's help), but not the only one that was blocked, Au at bilayer silica. For K on graphene it gave a binding 46% (0.46 eV) stronger, and a height just over 7% lower, than those on graphite, against marks of 25% and 7%. It met our marks on 6 bond lengths in graphene's holes (1.2% off on average; 4 are EXAFS fits of N-doped carbon powders) and on adatoms' sites and magnetism (5 of 6 right, but not Co's site).", "known_errors": "The search can miss a lower path or minimum. A second one, with other random starts and twice the effort, moved 5 of 58 random cases' barriers by over 0.1 eV: one down by 0.4 eV (53%), and four up by 8 to 14%. Another learned potential led DFT to a barrier over 0.1 eV lower in 2 of 27 (by 4 to 5%), and to such a deeper minimum in 1 of 28 (by 7% of its binding). Cells about twice as large moved 10 barriers by 0.05 eV on average (1.5% of their mean, but 45% of the smallest), and their binding energies by up to 7%, though the cases that depend most on the k-mesh weren't among them. In 4 cases VASP, on the same structures, differed by up to 0.02 eV in the barrier (at most 8%) and up to 0.13 eV in the binding energy (29% of that one).", "definitions": "A minimum counts if the guest has pulled none of the sheet's atoms from its place and lies within 3.3 Å of the defect's axis, or else only where no other was found. A landing is the lowest such one that an atom dropped from that side relaxed into, which can lie within the sheet, or at which the proposed paths stopped at over 2.1 Å from the middle on that side, if the way from there has the same top. A barrier is the path's top over that landing, so it leaves out the energy to get away again afterwards. The binding energy is the free atom's and the empty sheet's, less that of the deepest minimum that counts, which needn't lie on the path. A height is over the sheet's middle plane, as that lies about the atom. The solid metal is rhombohedral Sb.", "empty_sheet": {"cell": "Nb16S30", "unstrained_lattice_constant_A": 3.332, "faces_are_alike": true, "widest_straight_channel_radius_to_the_nuclei_A": 1.89, "cell_moment_muB": {"rev-vdW-DF2": 0.0, "r²SCAN+rVV10": 1.86, "RPBE": 0.59}, "work_function_of_the_upper_face_eV": 6.1, "about": "This is the lowest form that was found from starts near the plain cut. One whose atoms have hopped to other sites could be lower.", "largest_move_as_the_opening_relaxed_A": 0.08}, "free_atom_moment_muB": {"rev-vdW-DF2": 3.0, "r²SCAN+rVV10": 3.0, "RPBE": 3.0}, "energies": {"barrier_from_above_eV": {"rev-vdW-DF2": 1.25, "r²SCAN+rVV10": 1.11, "RPBE": 1.49}, "binding_energy_eV": {"rev-vdW-DF2": 3.35, "r²SCAN+rVV10": 3.03, "RPBE": 2.39}, "top_over_the_free_atom_eV": {"rev-vdW-DF2": -2.1, "r²SCAN+rVV10": -1.92, "RPBE": -0.9}, "deepest_minimum_over_the_solid_metal_eV": {"rev-vdW-DF2": -0.42}, "top_over_the_solid_metal_eV": {"rev-vdW-DF2": 0.83}, "deepest_minimum_over_an_adatom_on_the_perfect_sheet_eV": {"rev-vdW-DF2": -0.4, "r²SCAN+rVV10": -0.74, "RPBE": -0.34}, "top_over_an_adatom_on_the_perfect_sheet_eV": {"rev-vdW-DF2": 0.85, "r²SCAN+rVV10": 0.37, "RPBE": 1.15}}, "agreement": {"barrier_from_above": "The 3 functionals span 0.38 eV (30% of rev-vdW-DF2's value), and agree on the sign.", "binding_energy": "The 3 functionals span 0.96 eV (29% of rev-vdW-DF2's value), and agree on the sign.", "top_over_the_free_atom": "The 3 functionals span 1.20 eV (57% of rev-vdW-DF2's value), and agree on the sign."}, "rates": {"about": "log₁₀ of the passages a second of an atom at the upper landing, by Arrhenius's law with an assumed, and not calculated, attempt frequency of 10¹³ per second. It leaves out getting away on the far side, and the atom's leaving by easier ways.", "at_100_C": {"rev-vdW-DF2": -3.9, "r²SCAN+rVV10": -2.0, "RPBE": -7.1, "spread_in_decades": 5.1}, "at_400_C": {"rev-vdW-DF2": 3.6, "r²SCAN+rVV10": 4.7, "RPBE": 1.8, "spread_in_decades": 2.8}}, "landing_from_above": {"height_A": 2.33, "nearest_neighbours_A": {"Nb": [2.93, 3.0, 3.01]}, "guest_hirshfeld_moment_muB": 0.0, "guest_bader_charge_e": 0.17, "largest_move_of_a_sheet_atom_A": 0.13, "cell_moment_muB": {"rev-vdW-DF2": 0.0, "r²SCAN+rVV10": 2.62, "RPBE": 0.9}, "work_function_of_the_upper_face_eV": 5.98}, "top_of_the_path": {"height_A": 0.25, "nearest_neighbours_A": {"Nb": [2.6, 2.6, 2.61]}, "guest_hirshfeld_moment_muB": 0.0, "guest_bader_charge_e": -0.39, "largest_move_of_a_sheet_atom_A": 0.98, "cell_moment_muB": {"rev-vdW-DF2": 0.0, "r²SCAN+rVV10": 1.23, "RPBE": 0.0}, "work_function_of_the_upper_face_eV": 5.87, "energy_of_bending_the_sheet_alone_eV": 2.27}, "path": {"about": "From above to below, in rev-vdW-DF2, without the finer mesh. Energies count from the landing from above, and the images' include the smearing's entropy.", "steps": [{"minimum_eV": 0.0, "height_A": 2.33, "nearest_neighbours_A": {"Nb": [2.93, 3.0, 3.01]}}, {"hop": "climbed", "top_eV": 1.29, "images_height_A": [2.33, 2.05, 1.57, 1.06, 0.25, -0.62, -1.42, -1.91, -2.33], "images_eV": [0.0, 0.39, 0.23, 0.78, 1.3, 1.08, 0.36, 0.37, 0.01], "images_cell_moment_muB": [0, 0, 0, 0, 0, 0, 0, 0, 0], "its_dips_relaxed": [{"minimum_eV": 0.18, "height_A": 1.56, "nearest_neighbours_A": {"Nb": [2.67, 2.71, 2.71]}}]}, {"minimum_eV": 0.0, "height_A": -2.33, "nearest_neighbours_A": {"Nb": [2.93, 3.0, 3.01]}}], "crosses_this_far_from_the_axis_A": 0.0}, "structures": {"about": "Cartesian positions in Å, from rev-vdW-DF2, of the guest and of 24 of the sheet's atoms about its way.", "cell": [[13.329, 0.0, 0.0], [-6.664, 11.543, 0.0], [0.0, 0.0, 17.0]], "empty": ["Nb -1.64 0.95 0.00", "Nb -3.34 3.89 0.00", "S -1.66 2.81 1.55", "S -1.66 2.81 -1.55", "Nb 1.71 -4.84 0.00", "Nb 0.00 -1.89 0.00", "S 1.60 -2.84 1.55", "S 1.60 -2.84 -1.55", "Nb 1.64 0.94 0.00", "S 3.26 0.03 1.55", "S 3.26 0.03 -1.55", "Nb -0.01 3.82 0.00", "S 1.65 2.81 1.55", "S 1.65 2.81 -1.55", "Nb 3.32 -1.92 0.00", "Nb 5.05 0.94 0.00", "Nb 3.34 3.89 0.00", "Nb -5.04 0.94 0.00", "S -3.26 0.03 1.55", "S -3.26 0.03 -1.55", "Nb -1.69 -4.84 0.00", "Nb -3.31 -1.91 0.00", "S -1.61 -2.84 1.55", "S -1.61 -2.84 -1.55"], "landing_from_above": ["Sb -0.09 0.06 2.29", "Nb -1.57 0.90 -0.09", "Nb -3.32 3.86 0.00", "S -1.62 2.81 1.54", "S -1.66 2.83 -1.58", "Nb 1.69 -4.81 0.00", "Nb 0.00 -1.80 -0.07", "S 1.61 -2.81 1.54", "S 1.61 -2.84 -1.56", "Nb 1.56 0.90 -0.07", "S 3.24 0.00 1.54", "S 3.27 0.02 -1.56", "Nb 0.00 3.80 0.00", "S 1.61 2.81 1.54", "S 1.66 2.82 -1.57", "Nb 3.30 -1.90 0.01", "Nb 5.01 0.94 0.00", "Nb 3.32 3.86 0.01", "Nb -5.00 0.95 0.00", "S -3.24 0.00 1.54", "S -3.28 0.02 -1.58", "Nb -1.69 -4.80 0.01", "Nb -3.29 -1.90 0.00", "S -1.62 -2.80 1.54", "S -1.61 -2.85 -1.57"], "top_of_the_path": ["Sb 0.02 -0.01 0.36", "Nb -2.10 1.21 -0.55", "Nb -3.40 3.87 -0.17", "S -1.73 2.84 1.33", "S -1.61 3.09 -1.86", "Nb 1.68 -4.91 -0.01", "Nb 0.02 -2.59 0.68", "S 1.95 -3.09 1.88", "S 1.57 -2.82 -1.30", "Nb 2.26 1.28 0.68", "S 3.65 -0.14 1.88", "S 3.22 0.05 -1.30", "Nb -0.01 3.90 -0.06", "S 1.57 3.21 1.78", "S 1.72 2.78 -1.37", "Nb 3.37 -1.95 0.16", "Nb 5.09 1.00 -0.01", "Nb 3.41 3.89 0.00", "Nb -5.05 1.01 -0.17", "S -3.32 0.08 1.33", "S -3.48 -0.15 -1.86", "Nb -1.67 -4.90 0.00", "Nb -3.38 -1.94 -0.06", "S -1.99 -2.97 1.78", "S -1.55 -2.88 -1.37"]}, "run_times": ["relaxation with rev-vdW-DF2 in our DFT code (3 atoms): 11 s on 8 vCPUs (AMD EPYC).", "starting structures, relaxed by the learned potential PET-MAD-S 1.6 (46 atoms): 42 s on 4 vCPUs (AMD EPYC).", "rev-vdW-DF2 relaxations in our DFT code, with searches for lower electronic states, 18 runs (46 to 47 atoms): 75 to 430 s each on 16 vCPUs (AMD EPYC, Intel Xeon).", "a search for resting places and paths, by the learned potential PET-MAD-S 1.6 (47 atoms): 348 s on 8 vCPUs (AMD EPYC).", "rev-vdW-DF2 climbing elastic band in our DFT code, with a search for lower electronic states at its top (47 atoms): 242 s on 16 vCPUs (Intel Xeon).", "single points in our DFT code, with searches for lower electronic states, by rev-vdW-DF2, r²SCAN+rVV10, RPBE, 4 runs (1 to 47 atoms): 43 to 1,640 s each on 16 vCPUs (AMD EPYC, Intel Xeon).", "single points in our DFT code, with searches for lower electronic states, by rev-vdW-DF2 (46 atoms): 84 s on 16 vCPUs (Intel Xeon).", "rev-vdW-DF2 relaxation of the solid metal in our DFT code (2 atoms): 15 s on 8 vCPUs (AMD EPYC)."]}